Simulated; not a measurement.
{"formula": "Tl2Sr(SeO4)2", "space_group": "R-3m", "property": "infrared spectrum", "method": {"name": "r²SCAN, from the harmonic vibrations at Γ and the Born charges", "program": "dft", "known_error": "In our tests of r²SCAN on 200 measured infrared and Raman lines of 41 crystals, half of the frequencies were within 1.6% and nine in ten within 7%, soft ones worst, but no intensity was compared with a measurement."}, "notes": ["By symmetry, the optical modes are 5A1g + 6Eg, seen in Raman spectra alone; 5A2u + 6Eu, seen in infrared spectra alone; and A1u + A2g, seen in neither.", "Only a few kinds of bond are examined in naming a mode's motion, so it may also stretch others.", "The lines are at their harmonic, transverse frequencies, and a negative one is imaginary. Stability away from Γ wasn't calculated. Intensities are areas, averaged over directions and for a mole of the formula as it's written. A relative one has the largest as 100, and is null where symmetry forbids the line. Brackets give the direction of the field that is absorbed. Only the main shares of the kinetic energy are given.", "The values leave out spin–orbit coupling.", "The remaining notes are on the crystal's structure and ground state.", "The gap in r²SCAN is typically 20 to 30% too narrow, by our tests."], "caution": "Some of these results are doubtful; see the notes after them.", "structure": {"cell": {"a": 5.749, "c": 22.287}, "sites": [["Tl", "6c", 0, 0, 0.2017], ["Sr", "3a", 0, 0, 0], ["Se", "6c", 0, 0, 0.3954], ["O", "6c", 0, 0, 0.3216], ["O", "18h", 0.1566, 0.8434, 0.5802]], "relaxed_in": "r²SCAN", "starting_structure": "a calculated one from the Materials Cloud three-dimensional crystals database, as copied in the data set Massive Atomic Diversity"}, "values": {"infrared_active_lines": 11, "strongest_line_cm-1": null, "as_calculated_for_the_unstable_structure": {"strongest_line_cm-1": 840, "its_intensity_km_per_mol": 2211, "total_intensity_km_per_mol": 5638, "highest_polar_longitudinal_frequency_cm-1": 918, "lines": [{"frequency_cm-1": -59, "symmetry": "Eu (⊥ c)", "relative_intensity": 11, "raman_active": false, "kinetic_energy": "O 59%, Sr 36%"}, {"frequency_cm-1": 45, "symmetry": "Eu (⊥ c)", "relative_intensity": 7, "raman_active": false, "kinetic_energy": "Tl 48%, Se 20%, O 19%"}, {"frequency_cm-1": 48, "symmetry": "Eg", "relative_intensity": null, "raman_active": true, "kinetic_energy": "Tl 99%"}, {"frequency_cm-1": 56, "symmetry": "A1g", "relative_intensity": null, "raman_active": true, "kinetic_energy": "Tl 100%"}, {"frequency_cm-1": 79, "symmetry": "A2u (∥ c)", "relative_intensity": 7, "raman_active": false, "kinetic_energy": "Tl 47%, Se 24%, O 22%"}, {"frequency_cm-1": 93, "symmetry": "Eg", "relative_intensity": null, "raman_active": true, "kinetic_energy": "O 58%, Se 41%", "motion": "shifts SeO₄ groups"}, {"frequency_cm-1": 115, "symmetry": "A1u", "relative_intensity": null, "raman_active": false, "kinetic_energy": "O 100%", "motion": "turns SeO₄ groups"}, {"frequency_cm-1": 115, "symmetry": "A2g", "relative_intensity": null, "raman_active": false, "kinetic_energy": "O 100%", "motion": "turns SeO₄ groups"}, {"frequency_cm-1": 118, "symmetry": "A1g", "relative_intensity": null, "raman_active": true, "kinetic_energy": "Se 61%, O 39%", "motion": "shifts SeO₄ groups"}, {"frequency_cm-1": 118, "symmetry": "Eg", "relative_intensity": null, "raman_active": true, "kinetic_energy": "O 86%", "motion": "turns SeO₄ groups"}, {"frequency_cm-1": 148, "symmetry": "A2u (∥ c)", "relative_intensity": 3, "raman_active": false, "kinetic_energy": "Sr 80%"}, {"frequency_cm-1": 162, "symmetry": "Eu (⊥ c)", "relative_intensity": 14, "raman_active": false, "kinetic_energy": "O 56%, Sr 38%"}, {"frequency_cm-1": 328, "symmetry": "Eg", "relative_intensity": null, "raman_active": true, "kinetic_energy": "O 100%", "motion": "bends SeO₄ groups"}, {"frequency_cm-1": 335, "symmetry": "Eu (⊥ c)", "relative_intensity": 0, "raman_active": false, "kinetic_energy": "O 100%", "motion": "bends SeO₄ groups"}, {"frequency_cm-1": 375, "symmetry": "Eu (⊥ c)", "relative_intensity": 38, "raman_active": false, "kinetic_energy": "O 71%, Se 28%", "motion": "bends SeO₄ groups"}, {"frequency_cm-1": 395, "symmetry": "Eg", "relative_intensity": null, "raman_active": true, "kinetic_energy": "O 78%, Se 22%", "motion": "bends SeO₄ groups"}, {"frequency_cm-1": 421, "symmetry": "A2u (∥ c)", "relative_intensity": 19, "raman_active": false, "kinetic_energy": "O 78%, Se 20%", "motion": "bends SeO₄ groups"}, {"frequency_cm-1": 459, "symmetry": "A1g", "relative_intensity": null, "raman_active": true, "kinetic_energy": "O 84%, Se 16%", "motion": "bends SeO₄ groups"}, {"frequency_cm-1": 830, "symmetry": "A2u (∥ c)", "relative_intensity": 4, "raman_active": false, "kinetic_energy": "O 98%", "motion": "stretches Se–O symmetrically"}, {"frequency_cm-1": 833, "symmetry": "A1g", "relative_intensity": null, "raman_active": true, "kinetic_energy": "O 100%", "motion": "stretches Se–O symmetrically"}, {"frequency_cm-1": 839, "symmetry": "Eg", "relative_intensity": null, "raman_active": true, "kinetic_energy": "O 78%, Se 22%", "motion": "stretches Se–O antisymmetrically"}, {"frequency_cm-1": 840, "symmetry": "Eu (⊥ c)", "relative_intensity": 100, "raman_active": false, "kinetic_energy": "O 78%, Se 22%", "motion": "stretches Se–O antisymmetrically"}, {"frequency_cm-1": 866, "symmetry": "A1g", "relative_intensity": null, "raman_active": true, "kinetic_energy": "O 78%, Se 22%", "motion": "stretches Se–O antisymmetrically"}, {"frequency_cm-1": 871, "symmetry": "A2u (∥ c)", "relative_intensity": 53, "raman_active": false, "kinetic_energy": "O 81%, Se 19%", "motion": "stretches Se–O antisymmetrically"}]}}, "ground_state": {"method": "r²SCAN", "program": "dft", "energy_above_hull_meV_per_atom": 0, "magnetic_order": "none"}, "notes_on_the_results": {"notes": ["No line or strength counts as a value, since the structure is unstable.", "The Born charges, as means over directions and each element's atoms, are 1.94 for Tl, 2.60 for Sr, 3.43 for Se and −1.67 for O. A line's dipole needn't follow from the mean Born charges, since their principal values run from −2.49 to −1.15 for O.", "An imaginary frequency means that in r²SCAN the crystal would distort along that vibration. Moving the atoms along the vibration at 59i cm⁻¹ would lower the space group to Cm or C2, or further, depending on how its components are combined."]}, "run_times": {"this_property": ["r²SCAN DFPT Γ-point phonons, permittivity and Born charges with their ground state (13 atoms, 49 k-points, further k-points of its own for the field's response): 22 s on 16 vCPUs (AMD EPYC)."]}}